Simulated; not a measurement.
{"formula": "NaScF4", "space_group": "P3_1", "property": "spin–orbit splittings at the band edges", "method": {"name": "r²SCAN with spin–orbit coupling", "program": "dft", "known_error": "In our tests on 11 semiconductors with no atom heavier than tellurium, r²SCAN's split-off energies were typically 5% under the measured ones (in Carrier and Wei, arXiv:cond-mat/0403409), while its gaps are usually too narrow, and its spin splittings have had only one test against measurement (Sakano et al., arXiv:1205.3005)."}, "notes": ["The bands, and so the gap, were made self-consistent with spin–orbit coupling, with no atom moved.", "Coordinates of k are in the reciprocal axes of the conventional cell.", "The remaining notes are on the crystal's structure and ground state.", "The gap of a halide in r²SCAN is typically 25 to 35% too narrow, by our tests."], "structure": {"cell": {"a": 7.469, "c": 9.236}, "sites": [["Na", "3a", 0.0077, 0.1711, 0], ["Na", "3a", 0.1621, 0.499, 0.6997], ["Sc", "3a", 0.0339, 0.6934, 0.0247], ["Sc", "3a", 0.5002, 0.1514, 0.0307], ["F", "3a", 0.018, 0.241, 0.2468], ["F", "3a", 0.1451, 0.462, 0.4539], ["F", "3a", 0.1659, 0.5308, 0.9488], ["F", "3a", 0.1761, 0.0394, 0.4133], ["F", "3a", 0.3423, 0.2554, 0.1505], ["F", "3a", 0.3757, 0.3668, 0.5901], ["F", "3a", 0.498, 0.3708, 0.8939], ["F", "3a", 0.6017, 0.3947, 0.374]], "relaxed_in": "r²SCAN", "starting_structure": "a calculated one from the Materials Cloud three-dimensional crystals database, as copied in the data set Massive Atomic Diversity"}, "values": {"r²SCAN_gap_without_the_coupling_eV": 7.0, "r²SCAN_gap_with_the_coupling_eV": 6.99, "valence_top_at": "near k = (0.12, 0.04, 0.5)", "conduction_bottom_at": "near k = (0, 0, 0.17)", "valence_spin_splitting_meV": 4, "valence_spin_splitting_coefficient_α_eV_Å": "under 0.05", "conduction_spin_splitting_meV": 6}, "ground_state": {"method": "r²SCAN", "program": "dft", "energy_above_hull_meV_per_atom": 6, "magnetic_order": "none"}, "notes_on_the_results": {"notes": ["Without the coupling, neither edge is a threefold level that lies clear of the other bands, so no split-off energy is given.", "Spins at the valence edge: the band's two branches lie 3.7 meV apart. The edge lies 0.146 Å⁻¹ from A, where time reversal makes them meet, and 2.6 meV higher than the band there. Near A they have no splitting that is linear in k, or one with a coefficient under 0.05 eV Å. The fit gives about 0.018, which is too small to be resolved here.", "Spins at the conduction edge: the band's two branches lie 5.8 meV apart. The edge lies 0.113 Å⁻¹ from Γ, where time reversal makes them meet, and 7.8 meV lower than the band there. That is more than the splitting, so the edge has been moved by something else, and no linear coefficient describes it. Close to Γ the band's branches part by 2αk, with α of 0.18 eV Å along [0 0 1] and next to nothing across it, which doesn't count as the edge's.", "The remaining notes are on the crystal's structure and ground state.", "The crystal lies 6 meV per atom above another structure of this formula, in space group P3_1 too but with its atoms arranged differently."]}, "run_times": {"this_property": ["r²SCAN+SOC single point with band energies (36 atoms, 18 k-points, with a search for the band edges over many further k-points): 86 s on 16 vCPUs (AMD EPYC)."]}}